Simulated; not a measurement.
{"formula": "YZn2Sn", "space_group": "P4/mmm", "property": "Bader charges", "method": {"name": "r²SCAN, with Bader's analysis of the density", "program": "our DFT code", "known_error": "In our tests on over 100 crystals, our DFT code's and VASP's mean charges of an element differed by 0.01 e in the median, and by about 0.3 e at most, in perchlorates, where our DFT code's match a calculation with all the electrons."}, "notes": ["A Bader charge is not an oxidation state: in a salt it's usually smaller, and in an alloy it also counts how the atoms share the space.", "Our own script averages the atoms' charges, and gives any maximum of the density on a bond between two like atoms of a non-metal or metalloid to those atoms.", "Electrons between the atoms, as in an electride, count as an atom's unless the density has a maximum there.", "The values leave out spin–orbit coupling.", "The remaining notes are on the crystal's structure and ground state.", "r²SCAN puts grey tin, the reference for Sn, about 0.1 eV per atom too far below white tin, the metal (against the real difference in Mehl et al., arXiv:2010.07168). So a metal's formation energy can be about 0.1 eV too high for each Sn atom, as our fit to measured intermetallics also finds, with a wide scatter. That changes its energy above the hull only where elemental Sn is a competing phase."], "structure": {"cell": {"a": 4.337, "c": 4.353}, "sites": [["Y", "1a", 0, 0, 0], ["Zn", "2e", 0, 0.5, 0.5], ["Sn", "1c", 0.5, 0.5, 0]], "relaxed_in": "r²SCAN", "starting_structure": "a calculated one from the Alexandria database"}, "values": {"mean_charges_e": {"Y": 1.49, "Zn": -0.37, "Sn": -0.75}, "mean_basin_volumes_Å3": {"Y": 15.8, "Zn": 19.4, "Sn": 27.3}}, "ground_state": {"method": "r²SCAN", "program": "our DFT code", "energy_above_hull_meV_per_atom": 125, "magnetic_order": "none"}, "run_times": {"this_property": ["Our DFT code, r²SCAN single point with Bader charges (4 atoms, 2,592 k-points): 23 s on 4 vCPUs (Intel Xeon)."]}}